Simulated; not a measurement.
{"formula": "VCo2Ni", "space_group": "P4/mmm", "property": "plasma frequency and Fermi velocity", "method": {"name": "r²SCAN", "program": "The DFT code and BoltzTraP2 26.3.1", "known_error": "In our tests on 28 metals, its plasma frequencies missed the measured ones by 13% in the median and were mostly too high, most of all in the magnets Fe and FeSn, at 1.7 and 2.6 times the measured."}, "notes": ["BoltzTraP2 interpolated the bands from 392 irreducible k-points. The sums over the Fermi surface are at 300 K, without spin–orbit coupling. The plasma frequency is Drude's, unscreened. All electrons are taken to have one mean free path λ, which isn't calculated. Correlations that make electrons heavier are left out.", "These are the figures of the magnetic order that is given, and can change much with that order.", "The remaining notes are on the crystal's structure and ground state.", "r²SCAN puts the magnetic metals Cr, Fe and Co too low in energy beside many of their compounds, so one that has been made can seem unstable, most of all where that element is among its competing phases.", "r²SCAN can give a metal moments that are too large, or that the real one lacks, and can choose the wrong order."], "caution": "The crystal's structure or ground state is in some doubt; see the notes after the results.", "values": {"plasma_frequency_eV": 3.85, "rms_fermi_velocity_1e5_m_per_s": 4.08, "resistivity_times_mean_free_path_1e-16_ohm_m2": 15.1, "lowest_plasma_frequency_eV": 3.73, "highest_plasma_frequency_eV": 3.9, "resistivity_times_mean_free_path_along_best_axis_1e-16_ohm_m2": 14.4, "resistivity_times_mean_free_path_along_worst_axis_1e-16_ohm_m2": 16.8, "spin_polarisation_of_current_percent": -54}, "structure": {"cell": {"a": 3.533, "c": 3.485}, "sites": [["V", "1a", 0, 0, 0], ["Co", "2e", 0, 0.5, 0.5], ["Ni", "1c", 0.5, 0.5, 0]], "relaxed_in": "r²SCAN", "starting_structure": "a calculated one from the Alexandria database"}, "ground_state": {"method": "r²SCAN", "program": "dft", "energy_above_hull_meV_per_atom": 21, "magnetic_order": "ferrimagnetic"}, "notes_on_the_results": {"notes": ["The plasma frequency is 3.90 eV in the ab plane and 3.73 along c, with a root mean square of 3.85.", "The resistivity times λ is 14.4 × 10⁻¹⁶ Ω m² in the ab plane and 16.8 along c, with a harmonic mean of 15.1.", "The mean plasma frequency is 1.84 eV for the majority spin and 3.38 eV for the minority spin, which add in squares. In these sums the two spins have 0.03 and 0.34 states per eV and atom, with root-mean-square velocities of 7.26 and 3.72 × 10⁵ m/s. With one relaxation time, the current's spin polarisation is 54%, in favour of the minority spin.", "The remaining notes are on the crystal's structure and ground state.", "Another structure of this formula, one from the Materials Project in space group R-3m, lies 7 meV per atom below the crystal."]}, "run_times": {"this_property": ["r²SCAN single point with band energies (4 atoms, 4,732 k-points, bands at 165 k-points, spin-polarised): 22 s on 4 vCPUs (AMD EPYC).", "r²SCAN single point with band energies, 2 runs (4 atoms, 4,732 k-points, spin-polarised): 11 s (bands at 392 k-points) and 13 s (bands at 320 k-points) on 16 vCPUs.", "BoltzTraP2, band interpolation and Boltzmann transport, 2 runs (4 atoms, 11 bands): 18 s (165 irreducible k-points) and 19 s (392 irreducible k-points) on 4 vCPUs (Intel Xeon).", "Together these used 10 vCPU-minutes."]}}